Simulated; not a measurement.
{"formula": "Sc2WB6", "space_group": "P6/mmm", "property": "optical response and colour of a metal", "method": {"name": "r²SCAN", "program": "dft", "known_error": "In our tests on 21 metals, its reflectance near 633 nm missed the measured one by 4 percentage points in the median, but by 19 to 28 in copper, TiN and AuAl₂, and in an earlier test by 38 in VN."}, "notes": ["The spectrum is that of independent particles, without local fields or spin–orbit coupling. The free electrons' damping isn't calculated, but taken as 0.1 eV. The transitions between bands are smeared by 0.1 eV, and their lifetimes, which would smooth peaks and dips, are left out.", "A reflectance is a flat surface's at normal incidence, and the colour is that of its mirror reflection in daylight. They and ε are means over polarisations. The film is free-standing and has that mean ε, and the sunlight is AM1.5G. The sphere is far smaller than the wavelength, and a value for a range is a mean over photon energy.", "The lowest plasmon is taken as the first energy at which ε₁ rises through zero with an ε₂ under 2, or under 5 if that zero is sharp. The strongest peak of energy loss can lie far higher. Over 8 eV ε₁ often grazes zero, so the plasmon can be many eV wide, and another zero could have counted. Its energy hasn't been tested against measurement."], "caution": "The crystal's structure or ground state is in some doubt; see the notes after the results.", "structure": {"cell": {"a": 5.339, "c": 3.382}, "sites": [["Sc", "2c", "1/3", "2/3", 0], ["W", "1a", 0, 0, 0], ["B", "6k", 0.3293, 0, 0.5]], "relaxed_in": "r²SCAN", "starting_structure": "a calculated one from the Alexandria database"}, "values": {"unscreened_plasma_energy_of_free_electrons_eV": 3.76, "least_unscreened_plasma_energy_over_polarisations_eV": 3.58, "polarisation_of_plasmon_and_onset": "none, as they are those of the mean ε", "lowest_plasmon_eV": 22.1, "interband_onset_eV": null, "reflectance_percent": {"450 nm": 47, "550 nm": 51, "633 nm": 55, "650 nm": 55}, "permittivity_at_633_nm": {"ε1": 0.18, "ε2": 21}, "interband_ε2": {"0.5 eV": 43, "0.75 eV": 37, "1 eV": 33, "1.25 eV": 30, "1.5 eV": 26, "2 eV": 21, "3 eV": 14, "5 eV": 9.6}, "colour_CIELAB": {"L*": 77, "a*": 2, "b*": 4, "C*": 5}, "sunlight_absorbed_by_an_opaque_piece_percent": 45, "daylight_through_a_10_nm_film_percent": 25, "width_of_hyperbolic_range_eV": 0.0, "absorption_of_a_small_sphere_in_water_um2_per_um3": {"400 to 700 nm": 15, "700 to 1350 nm": 4.9}, "mean_interband_ε2_from_800_to_2500_nm": 33}, "ground_state": {"method": "r²SCAN", "program": "dft", "energy_above_hull_meV_per_atom": 39, "magnetic_order": "none"}, "notes_on_the_results": {"notes": ["The free electrons' plasma energy is 3.76 eV (3.8 across c and 3.6 along c). The mean ε₁ first rises through zero at 0.74 eV, but with an ε₂ of 40 that is too damped to count as a plasmon. The lowest zero that is sharp, or has little loss, is the plasmon at 22.10 eV.", "Up to 8 eV, the mean ε₂ of the transitions between bands has a local peak of 11 at 4.7 eV. It is already over 1 at 0.3 eV, the lowest energy that is looked at, so no onset is given. A clear window, in which it stays under 1 just above the plasmon, is looked for only where the plasmon lies under 5 eV.", "At 633 nm, by axis, ε is −0.33 + 21i across c and 1.2 + 23i along c.", "Between 0.5 and 5 eV, a small sphere of it in water absorbs with its most prominent peak at 3.68 eV, where its cross-section for each volume is 38 μm² per μm³ and ε is −0.55 + 7.8i for the polarisation that absorbs most. The sphere's plasmon needs ε₁ near −3.5 and a small ε₂.", "From 5.34 eV to 7.23 eV, ε₁ is negative for one polarisation and positive for another, and that is the widest of several such stretches. But to count as hyperbolic it has to be larger in size than ε₂ in both, and no such range is 0.05 eV wide. Within that stretch it comes nearest at 6.56 eV, where ε is 2.1 + 6.9i across c and −1.7 + 8.8i along c.", "The remaining notes are on the crystal's structure and ground state.", "The crystal lies 39 meV per atom above another structure of this formula, one from our own calculations in space group R-3m."]}, "run_times": {"this_property": ["r²SCAN single point with independent-particle optics (9 atoms, 832 k-points, 45 empty bands, k·p interpolation between the k-points): 11 min on 4 vCPUs (AMD EPYC)."]}}